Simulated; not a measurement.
{"formula": "CuZn2AlS4", "space_group": "I-42m", "property": "point defect", "of": {"defect": "In on Zn's site"}, "method": {"name": "HSE06 supercell at one k-point, with the atoms held where r²SCAN left them after a search in PBEsol, and corrected for its size", "program": "VASP 6.6.1, with our DFT code for the band gap and the permittivities, and pydefect 0.10.1 for the correction", "known_error": "Twenty donors' levels were 0.13 eV from measured ones on average, but the eight deeper than 0.1 eV were 0.3 off and the worst 1.2."}, "notes": ["Charges from +1 to −1 were calculated, in a supercell of 48 atoms whose images lie 10.0 Å apart. There, at one mean-value k-point, away from Γ, VASP relaxed eight defect structures with PBEsol, and then, with r²SCAN, the best at each charge that the defect held. A relaxation stops, often at its first step in the second functional, once it is predicted to gain under 4 meV more in the first or 8 meV in the second, and that gain is counted. One that runs out of steps may have up to 50 meV left. The size correction (after Kumagai and Oba) uses a static permittivity of 8.3.", "Only the nearest neighbours are listed, so longer bonds may be left out.", "The remaining notes are on the crystal's structure and ground state.", "r²SCAN puts Cu's and Ag's filled d levels too high, so such a compound's gap is typically 0.6 to 1.1 eV too narrow, and can close."], "caution": "Some of these results are doubtful; see the notes after them.", "structure": {"cell": {"a": 5.343, "c": 10.63}, "sites": [["Cu", "2a", 0, 0, 0], ["Zn", "4d", 0, 0.5, 0.25], ["Al", "2b", 0, 0, 0.5], ["S", "8i", 0.2463, 0.2463, 0.3786]], "relaxed_in": "r²SCAN", "starting_structure": "a calculated one, made by putting other elements into a structure from the Materials Project or the Crystallography Open Database and relaxing it with the learned potential PET-OMat"}, "values": {"host_band_gap_eV": 3.08, "stable_charges": null, "transition_levels": [{"charges": "+1/0", "above_valence_band_eV": null, "below_conduction_band_eV": null}, {"charges": "0/-1", "above_valence_band_eV": null, "below_conduction_band_eV": null}]}, "ground_state": {"method": "r²SCAN", "program": "our DFT code", "energy_above_hull_meV_per_atom": 1, "magnetic_order": "none"}, "notes_on_the_results": {"notes": ["VASP then ran HSE06 on four of the defect's structures and on the perfect cell, with the atoms held. Those are the states that were stable in r²SCAN or might become so, and the hybrid hasn't tested any other charge. The valence-band top is the perfect cell's highest level, moved by r²SCAN's step from its k-point to the true top, and the gap of 3.1 eV is HSE06's by our DFT code.", "As the Fermi level rises through the gap, the defect's charge seems to go from +1 to 0, then −1. (+1/0) isn't settled: at a charge of 0, the study in r²SCAN, with self-interaction taken out, traps its electron, and the hybrid binds it less than that study does, and by under 0.6 eV if at all, on a structure from that study. Whatever that state's energy, the charges +1 and −1 cross 2.63 eV above the valence-band top and 0.45 eV below the conduction-band bottom, so the donor level is at least that deep. (0/−1) isn't settled: at a charge of 0, the study in r²SCAN, with self-interaction taken out, traps its electron, and the hybrid binds it less than that study does, and by under 0.6 eV if at all, on a structure from that study. The charge of −1 may not be stable at all, since the state at a charge of 0 may lie lower.", "Counting from the valence-band top, the study from r²SCAN's energies, in the same gap, has (+1/0) at 2.18 eV; (0/−1) unsettled at 2.99 eV. That study's energy at a charge of 0 isn't plain r²SCAN's, whose self-interaction tends to spread a carrier. The trapped electron's energy is taken from its orbital, as calculated in the same structure without that carrier. Not all of that study's levels are settled.", "At a charge of +1, it has 4 S at 2.46 Å, where Zn had 4 S at 2.33 Å. At a charge of −1, it has 4 S at 2.63 to 2.95 Å, 1 Zn at 3.02 Å and 1 Al at 3.07 Å, where Zn had 4 S at 2.33 Å, and lies 0.8 Å off the site.", "With self-interaction taken out, the study in r²SCAN traps an electron 0.90 eV from the conduction-band bottom, at a charge of 0. Methods can differ by half an eV or more on such a carrier, even on one structure.", "These further numbers aren't settled. A state at a charge of 0 isn't counted, since a carrier is bound less than in r²SCAN with its self-interaction taken out. If it is counted, then by HSE06's own states, at +1, 0 and −1, (+1/0) lies 0.45 eV below the conduction-band bottom, and (0/−1) lies 0.45 eV below the conduction-band bottom.", "HSE06 often makes so wide a gap too narrow, by a few tenths of an eV or, in the widest, by over 2 eV, so levels may lie further from one edge or both than is given, and one just inside the true gap may be missed."]}, "run_times": {"this_property": ["Our DFT code, r²SCAN single point (8 atoms, 75 k-points): 4 s on 4 vCPUs (AMD EPYC).", "Our DFT code, HSE06 single point (8 atoms, 75 k-points): 24 s on 16 vCPUs (AMD EPYC).", "Our DFT code, r²SCAN single point with band energies (8 atoms, 147 k-points, bands at 4 k-points): 7 s on 4 vCPUs (AMD EPYC).", "Our DFT code, r²SCAN DFPT Γ-point phonons, permittivity and Born charges with their ground state (8 atoms, 5×5×5 k-mesh, further k-points of its own for the field's response): 45 s on 4 vCPUs (AMD EPYC 9R45).", "pydefect, finite-size charge corrections, 14 runs: 2 to 3 s each on 4 vCPUs (AMD EPYC), summing to 40 s.", "Its runs, timed or not, include those on the perfect crystal, and the semilocal search for the defect's structures."]}}